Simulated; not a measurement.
{"formula": "CsAg2IBr2", "space_group": "P2_1/m", "property": "spin–orbit splittings at the band edges", "method": {"name": "r²SCAN with spin–orbit coupling", "program": "dft", "known_error": "In our tests on 11 semiconductors with no atom heavier than tellurium, r²SCAN's split-off energies were typically 5% under the measured ones (in Carrier and Wei, arXiv:cond-mat/0403409), while its gaps are usually too narrow, and its spin splittings have had only one test against measurement (Sakano et al., arXiv:1205.3005)."}, "notes": ["The bands, and so the gap, were made self-consistent with spin–orbit coupling, with no atom moved.", "The crystal has an inversion, which with time reversal keeps every level twofold, so no band's spins are split.", "The remaining notes are on the crystal's structure and ground state.", "r²SCAN+rVV10 puts Cu's and Ag's filled d levels too high, so such a compound's gap is typically 1 to 2 eV too narrow, and can close.", "With spin–orbit coupling a gap in r²SCAN+rVV10 is usually too narrow, so it needn't be nearer the real one than the gap without."], "caution": "Some of these results are doubtful; see the notes after them.", "structure": {"cell": {"a": 8.17, "b": 5.982, "c": 8.655, "beta": 108.31}, "sites": [["Cs", "2e", 0.1594, 0.25, 0.3352], ["Ag", "4f", 0.3934, 0.0005, 0.8315], ["I", "2e", 0.7108, 0.25, 0.9206], ["Br", "2e", 0.1002, 0.25, 0.7325], ["Br", "2e", 0.6228, 0.25, 0.43]], "relaxed_in": "r²SCAN+rVV10", "starting_structure": "a calculated one, made by putting other elements into a structure from the Materials Project or the Crystallography Open Database and relaxing it with the learned potential PET-OMat"}, "values": {"r²SCAN_gap_without_the_coupling_eV": 2.48, "r²SCAN_gap_with_the_coupling_eV": 2.36, "valence_top_at": "Γ", "conduction_bottom_at": "Γ", "valence_spin_splitting_meV": 0, "valence_spin_splitting_coefficient_α_eV_Å": 0, "conduction_spin_splitting_meV": 0, "conduction_spin_splitting_coefficient_α_eV_Å": 0}, "ground_state": {"method": "r²SCAN+rVV10", "program": "dft", "energy_above_hull_meV_per_atom": 0, "magnetic_order": "none"}, "notes_on_the_results": {"notes": ["Without the coupling, the valence edge at Γ has three levels within 345 meV. With it, the second pair of levels there lies 202 meV lower than the first, and the third 644 meV lower. The closest fit to one threefold level has a split-off energy of 485 meV. That doesn't count as a value, since levels so far apart may be unrelated, and fit by chance.", "Without the coupling, the conduction edge isn't a threefold level that lies clear of the other bands, so it gets no split-off energy."]}, "run_times": {"this_property": ["r²SCAN single point, 2 runs (12 atoms): 19 s (24 k-points) and 55 s (96 k-points) on 4 vCPUs (Intel Xeon).", "r²SCAN single point with band energies (12 atoms, 24 k-points, bands at 70 k-points): 8 s on 16 vCPUs (Intel Xeon).", "r²SCAN single point with band energies (12 atoms, 24 k-points, bands at 10 k-points): 26 s on 4 vCPUs (Intel Xeon).", "r²SCAN+SOC single point with band energies (12 atoms, 24 k-points, with a search for the band edges over many further k-points): 25 s on 16 vCPUs (Intel Xeon).", "Together these used 15 vCPU-minutes."]}}